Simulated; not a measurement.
{"step": "Si2H6* → 2 SiH3*", "covered_by": "PF3*, 3 in the cell, or 2.6 a nm²", "face": "NiSi(111)", "about": "Part of a network of reactions for the thermal atomic layer deposition of NiSi on itself. The slab was cut from the crystal at rev-vdW-DF2's lattice (a = 5.156, b = 3.364, c = 5.600 Å), and is 8.2 Å thick, with its lowest 57% of atoms held and Ni and Si outermost. In rev-vdW-DF2 it had the lowest surface energy, by only 1 to 3%, of 39 endings of 9 low-index faces that aren't polar, each in its smallest cell, at chemical potentials midway between those of the film's equilibria with its two neighbouring solids. In rev-vdW-DF2's tests of this slab with Cl, CO and an adatom, a finer k-mesh than the energies' moved an energy of adsorption by up to 0.01 eV (0.8%), a wider cell (where the site was the same) by 0.009 eV (0.7%), and more held layers by 0.03 eV (2.3%), where the percentages are of those energies' mean size.", "method": "Plane-wave PAW DFT in our DFT code. rev-vdW-DF2 made the structures and vibrations, from starts that learned potentials proposed, and r²SCAN+rVV10, optB88-vdW and RPBE are single points on those structures. optB88-vdW is close kin to rev-vdW-DF2, so their agreement shows little. RPBE has no dispersion, so it binds large fragments too weakly, to the slab and to each other. A star marks what is adsorbed. Energies are electronic, with no zero-point energy unless they say so. PET-MAD ran with D3 dispersion. The slab is Ni42Si48, with its lowest 51 atoms held, in a cell of 1.16 nm² by 25 Å, with a dipole correction. Its k-mesh is 2×2 shifted for structures and 3×3 shifted for energies, which are extrapolated from a Gaussian smearing of 0.2 eV. Each energy had a search for lower electronic states. rev-vdW-DF2's also tested for a magnet, and the other methods have spin only where it found one. In a bond or a structure the slab's atoms are marked (s) and the layer's (l), and z is from the slab's highest atom under the layer alone. Atoms count as bonded within 1.22 times the sum of their covalent radii plus 0.1 Å, and hollows of different stacking aren't told apart. Wavenumbers are with the slab held still, so by the reduced mass the stretch of a bond to one of its atoms is too low, by up to about half where that atom is much the lighter. The layer is held still too, so the stretch of a heavy atom's bond to one of its light atoms can be several times too low. The layer's copies are spectators, and whatever the equation names is added to them. Every structure has that same count, which stay whole on the slab but are arranged anew, and its energy is taken against the layer alone, as its own search arranged it, which needn't be the lowest way. What is added can squeeze the spectators into the rest of a small cell, which can cost more than on a wide face at this coverage. Only a metal atom that is added, bare or in a complex, may bond to spectators, and not if one of its ligands is their like. Any other bond to one counts as another species, and so as another step. Whether such a layer would form, or last at a process's temperature, isn't tested here. Each reactant and product is at its lowest found, in a cell of its own with the whole layer. But Si2H6* was sought by landing the free molecule, so a lower form may lie behind a barrier. A path may pass through such a form, and the values still count from the given one.", "the_layer_alone_in_rev-vdW-DF2": {"copies_by_their_bonds": {"P to 1 Ni": 3}}, "search": "The learned potential PET-MAD began 18 scans and 40 guesses with the bonds half made, tried tops in 112 further arrangements of the spectators, and refined the lowest. DFT tried 3 of its lowest paths, and a lower one may exist. Moves between sites, of the spectators too, are taken to be faster than the step.", "known_errors": ["Against 15 barriers of small molecules on Ru, Rh, Ir and NiAl, derived from measurements (three are those of functionals that match molecular beams, one of them RPBE), the mean absolute error was 0.41 eV (46% of the mean size) in rev-vdW-DF2, 0.50 (55%) in r²SCAN+rVV10, 0.35 (39%) in optB88-vdW and 0.16 (18%) in RPBE. On average rev-vdW-DF2 put the 7 from the gas 0.56 eV (77%) too low, the 5 splittings on the surface 0.29 eV (31%) too low and the 3 recombinations 0.28 eV (22%) too high. In rev-vdW-DF2, 29 differences between them of over 0.2 eV (0.87 on average) were 58% off, and 86% had the right sign. So rev-vdW-DF2 missed our pass mark (0.2 eV and 25%, with differences under 50% off and 85% right in sign). RPBE met it. Trends between faces are barely tested. No measured case had a halogen, a precursor or a large ligand, or was on Mo or a silicide.", "That check is of clean faces. Among spectators only two values were checked, water's binding among O on Ru and CO's barrier to burning among O on Rh (with 0.44 of a layer, against the measured 0.5), and the mean absolute error was 0.18 eV (20% of the mean size) in rev-vdW-DF2, 0.33 (37%) in r²SCAN+rVV10, 0.18 (21%) in optB88-vdW and 0.27 (30%) in RPBE. These are too few for a pass.", "A lower arrangement may exist. A fragment that is no step's reactant has seldom had such a start.", "Of 161 random states and tops on covered faces, a search twice as long from another seed found one lower by over 0.1 eV for 29 (18%), by 1.12 eV at most, and only a higher one for 25. It found one for 1 of the 2 that had none.", "In 14 random cases with no spin in the narrower cells, VASP's r²SCAN+rVV10 gave the saddles' heights over their two ends within 0.008 eV of this program's on average (1.0% of their mean size), and 0.04 eV at worst."], "outcome": "The top is a saddle that was converged on DFT's forces, with a negative curvature along its mode. DFT relaxations from its two sides gave the structures before and after it. Those could stop at 0.05 eV/Å, so either may be a shelf and no true minimum.", "top_above_the_reactants_eV": {"covered": {"rev-vdW-DF2": 0.65, "r²SCAN+rVV10": 0.63, "optB88-vdW": 0.85, "RPBE": 1.17, "range": "0.54 eV, 65% of their mean size (0.22 eV without RPBE)"}, "clean": {"rev-vdW-DF2": 0.53, "r²SCAN+rVV10": 0.53, "optB88-vdW": 0.59, "RPBE": 0.62}}, "top_above_the_free_molecule_eV": {"covered": {"rev-vdW-DF2": 0.26, "r²SCAN+rVV10": 0.21, "optB88-vdW": 0.35, "RPBE": 1.52, "range": "1.31 eV, 224% of their mean size (0.14 eV without RPBE)", "signs": "agree"}, "clean": {"rev-vdW-DF2": 0.08, "r²SCAN+rVV10": -0.07, "optB88-vdW": 0.28, "RPBE": 1.0}}, "top_above_the_products_eV": {"covered": {"rev-vdW-DF2": 2.18, "r²SCAN+rVV10": 2.39, "optB88-vdW": 2.35, "RPBE": 2.29, "range": "0.21 eV, 9% of their mean size (0.21 eV without RPBE)"}, "clean": {"rev-vdW-DF2": 1.94, "r²SCAN+rVV10": 2.0, "optB88-vdW": 2.19, "RPBE": 2.18}}, "reaction_energy_eV": {"covered": {"rev-vdW-DF2": -1.52, "r²SCAN+rVV10": -1.76, "optB88-vdW": -1.49, "RPBE": -1.11, "range": "0.65 eV, 44% of their mean size (0.27 eV without RPBE)", "signs": "agree"}, "clean": {"rev-vdW-DF2": -1.41, "r²SCAN+rVV10": -1.47, "optB88-vdW": -1.6, "RPBE": -1.56}}, "rise_of_the_top_from_the_clean_face_eV": {"rev-vdW-DF2": 0.18, "r²SCAN+rVV10": 0.28, "optB88-vdW": 0.07, "RPBE": 0.52, "range": "0.45 eV, 171% of their mean size (0.21 eV without RPBE)", "signs": "agree"}, "rates": {"about": "By transition-state theory, at kT/h over the highest in free energy of the top and the two sides, with no tunnelling, diffusion or count of equivalent paths. Where two fragments meet, a constant is per site, and is to be multiplied by both coverages. The adsorbate's atoms vibrate harmonically on a rigid slab, with imaginary modes and those under 50 cm⁻¹ raised to that, which understates the entropy of what is loosely bound. They leave out the layer's own vibrations and the entropy of its arrangements.", "°C": [200, 300, 400], "forward": {"rev-vdW-DF2_zero_point_change_to_the_top_eV": -0.07, "rev-vdW-DF2_prefactor_over_the_top_at_300_°C_per_s": "8.6e+10", "log10_rate_constant_per_s": {"rev-vdW-DF2": [4.7, 5.8, 6.6], "r²SCAN+rVV10": [5.0, 6.0, 6.7], "optB88-vdW": [2.6, 4.0, 5.1], "RPBE": [-0.8, 1.3, 2.7], "range": [5.8, 4.7, 4.0], "range_without_RPBE": [2.4, 2.0, 1.6]}}, "backward": {"rev-vdW-DF2_zero_point_change_to_the_top_eV": -0.09, "rev-vdW-DF2_prefactor_over_the_top_at_300_°C_per_s": "3.3e+12", "log10_rate_constant_per_s": {"rev-vdW-DF2": [-9.7, -5.8, -3.1], "r²SCAN+rVV10": [-12.0, -7.7, -4.7], "optB88-vdW": [-11.5, -7.3, -4.3], "RPBE": [-10.9, -6.8, -3.9], "range": [2.3, 1.9, 1.6], "range_without_RPBE": [2.3, 1.9, 1.6]}}, "from_the_gas": {"about": "Of an ideal gas that is trapped at every collision, and then either leaves or takes this step, on 15 sites a nm². It assumes a free way to where the path begins, which may be a ready hole in the layer, so the real chance may be orders of magnitude lower.", "collisions_per_site_and_s_at_10_Pa": [10000.0, 9300.0, 8600.0], "log10_chance_per_collision_if_the_way_in_is_free": {"rev-vdW-DF2": [-7.1, -6.6, -6.2], "r²SCAN+rVV10": [-6.6, -6.1, -5.8], "optB88-vdW": [-8.0, -7.3, -6.8], "RPBE": [-20.5, -17.6, -15.5], "range": [13.9, 11.5, 9.7], "range_without_RPBE": [1.4, 1.2, 1.0]}}}, "in_rev-vdW-DF2": {"apart": {"Si2H6*": "no bond to the slab", "SiH3*": "Si to 1 Si"}, "along_the_path": {"before": {"eV_against_the_top_on_the_structures_mesh": -0.42, "parting_Si1–Si5_Å": 2.36, "bonded": "Si to 2 Ni and 1 Si; H to 1 Ni (×2)"}, "top": {"eV_against_the_top_on_the_structures_mesh": 0.0, "parting_Si1–Si5_Å": 2.65, "bonded": "Si to 2 Ni and 2 Si; H to 1 Ni (×2); Si to 1 Si"}, "after": {"eV_against_the_top_on_the_structures_mesh": -0.52, "parting_Si1–Si5_Å": 3.58, "bonded": "Si to 2 Ni and 1 Si; H to 1 Ni (×2); Si to 1 Si"}}, "at_the_top": {"bonds_to_the_slab_Å": {"Si1–Ni(s)": [2.28, 2.3], "Si1–Si(s)": [2.62, 2.67], "H3–Ni(s)": [1.59], "H4–Ni(s)": [1.62], "Si5–Si(s)": [2.55]}, "own_bonds_Å": {"Si1–H2": 1.49, "Si1–H3": 1.7, "Si1–H4": 1.69, "Si1–Si5": 2.65, "Si5–H6": 1.49, "Si5–H7": 1.51, "Si5–H8": 1.5}, "bader_charge_e": 0.13, "bader_charges_e": {"Si1": 1.54, "H2": -0.57, "H3": -0.41, "H4": -0.43, "Si5": 1.87, "H6": -0.63, "H7": -0.62, "H8": -0.61}, "work_function_eV": {"the_layer_alone": 5.04, "with_it": 5.15}, "wavenumbers_cm-1": "162i 79 110 186 204 229 252 398 449 462 470 499 630 818 861 913 1012 1080 1491 1529 2068 2089 2135 2152", "to_the_nearest_spectators_Å": ["H8–F(l) 2.54", "Si5–F(l) 3.51", "Si1–F(l) 3.71"], "structure_Å": "Si1 0.00 0.00 1.51; H2 0.83 -0.39 2.69; H3 -0.61 -1.51 1.03; H4 0.36 1.64 1.45; Si5 -2.42 0.68 2.32; H6 -2.08 2.04 2.83; H7 -2.16 -0.33 3.40; H8 -3.90 0.58 2.07; Ni(s) -0.25 -1.15 -0.47; Si(s) 1.90 -0.41 -0.33; Si(s) -1.88 0.71 -0.17; Ni(s) 0.46 1.49 -0.15; F(l) -5.79 -0.84 3.00; F(l) -4.05 3.75 2.85; F(l) 3.28 1.38 2.56"}}, "notes": ["Si2H6* is bound differently on the clean face (Si to 2 Ni and 1 Si; H to 1 Ni (×2)), so the two faces' values are of unlike states.", "In RPBE the reactant lies above the free molecule at this structure, so barriers and rates from that state mean little there."], "doubts": ["The barrier to getting through the layer from the gas has no estimate here, and may be what limits this step.", "Some of these results are doubtful; see the notes after them."], "notes_on_the_results": {"doubts": ["In rev-vdW-DF2 3 of 5 starts of Si2H6* on the clean face didn't stay as they were. The lowest of those became SiH3SiH2* + H*, 0.91 eV below the given state, which may be short-lived.", "The top, with the layer, moves an atom of the slab by about 1.2 Å, so it doesn't simply lie on the face as that was cut."]}, "run_times": ["a search for a fragment's layers with the learned potential PET-MAD (126 atoms): 3,081 s on 16 vCPUs (AMD EPYC).", "anneals by molecular dynamics, and relaxations with a learned potential, and not DFT (102 atoms): 28 s on one shared H100.", "relaxations with a learned potential, and not DFT (102 atoms): 2 s on one shared H100.", "rev-vdW-DF2 relaxation of a slab in our DFT code, 5 runs (102 atoms): 90 to 230 s each on 16 vCPUs (AMD EPYC).", "rev-vdW-DF2 single point on a slab in our DFT code, with a search for lower electronic states, 3 runs (102 to 110 atoms): 101 to 1,094 s each on 16 vCPUs (AMD EPYC, Intel Xeon).", "a search for a fragment's poses with the learned potential PET-MAD (98 atoms): 560 s on 16 vCPUs (AMD EPYC).", "a search for a step's saddles with the learned potential PET-MAD, 2 runs (98 to 110 atoms): 3,315 to 3,812 s each on 16 vCPUs (AMD EPYC).", "a search for a fragment's poses among spectators with the learned potential PET-MAD (110 atoms): 1,444 s on 16 vCPUs (Intel Xeon).", "rev-vdW-DF2 search for a saddle and its ends in our DFT code, with the learned potential PET-MAD choosing the steps (110 atoms): 4,278 s on 16 vCPUs (Intel Xeon).", "r²SCAN+rVV10 single point on a slab in our DFT code, with a search for lower electronic states, 2 runs (102 to 110 atoms): 225 to 554 s each on 16 vCPUs (AMD EPYC, Intel Xeon).", "optB88-vdW single point on a slab in our DFT code, with a search for lower electronic states, 2 runs (102 to 110 atoms): 50 to 63 s each on 16 vCPUs (AMD EPYC).", "RPBE single point on a slab in our DFT code, with a search for lower electronic states, 2 runs (102 to 110 atoms): 51 to 88 s each on 16 vCPUs (AMD EPYC, Intel Xeon).", "rev-vdW-DF2 force constants of an adsorbate by finite differences in our DFT code, 2 runs (110 atoms): 464 to 909 s each on 16 vCPUs (Intel Xeon)."]}